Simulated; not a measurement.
{"formula": "V2C", "space_group": "Pbcn", "property": "relaxed structure and ground state", "method": {"name": "BEEF-vdW", "program": "VASP 6.6.1", "in_general": "The crystal is relaxed with density functional theory in VASP, a plane-wave PAW code, using BEEF-vdW, a nonlocal van der Waals functional that was trained on molecules, solids and surfaces, with spin. DFT starts from a learned potential's guess (PET-MAD or PET-OMat) where that lies near the starting structure, and from the starting structure too where the guess goes far. A few collinear magnetic orders are tried wherever a moment survives, and the relaxation keeps the starting symmetry unless such an order lowers it. All this is at 0 K, for perfectly ordered crystals, without zero-point energy, spin–orbit coupling or a Hubbard U. VASP gives the energies, forces and stresses, and our own optimiser moves the atoms and the cell, with the stress corrected for the finite cutoff."}, "structure": {"cell": {"a": 4.545, "b": 5.746, "c": 5.027}, "sites": [["V", "8d", 0.2448, 0.1177, 0.0767], ["C", "4c", 0, 0.3733, 0.25]], "relaxed_in": "BEEF-vdW", "starting_structure": "a measured one from the Crystallography Open Database", "before_relaxation": {"space_group": "Pbcn", "cell": {"a": 4.567, "b": 5.744, "c": 5.026}, "sites": [["V", "8d", 0.247, 0.132, 0.079], ["C", "4c", 0, 0.38, 0.25]]}}, "values": {"volume_Å3_per_atom": 10.94, "density_g_per_cm3": 5.76, "formation_energy_eV_per_atom": -0.454, "band_gap_eV": 0.0, "magnetic_order": "none"}, "measured": ["Measured at an unlisted temperature: a = 4.567 Å, b = 5.744 Å and c = 5.026 Å (Dopovidi Akademii Nauk Ukrains'koi RSR, Seriya A: Fiziko-Matematichni Ta Tekhnichni Nauki 41, 387, 1979; COD 1533881). The relaxed volume is 0.4% smaller. In the measured cell, the relaxed fractional coordinates put every atom within 0.09 Å of its measured place."], "notes_on_the_results": {"notes": ["Relaxed V₂C: space group Pbcn, 12 atoms in the primitive cell, 10.94 Å³ per atom, 5.76 g/cm³", "Neighbours: V has 3 C (1 at 2.01, 1 at 2.02 and 1 at 2.04 Å) and 12 V at 2.72 to 2.94 Å. C has 6 V (2 at 2.01, 2 at 2.02 and 2 at 2.04 Å) [CV₆ octahedron].", "Formation energy: −0.454 eV per atom, from bcc V (space group Im-3m) and graphite (space group P6_3/mmc).", "Magnetism: no moments. No lower state came from starting with parallel or opposed spins.", "Band gap (BEEF-vdW): none, so it is a metal. The density of states at the Fermi level, averaged over about 0.1 eV, is 0.54 per eV per atom."]}, "run_times": {"this_calculation": ["VASP, BEEF-vdW single point, 9 runs (12 atoms): from 46 s (36 k-points, spin-polarised, light settings) to 2.5 min (200 k-points, spin-polarised, light settings) on 16 vCPUs, summing to 16 min.", "The learned potential PET-OMat, finite-difference Hessian to precondition DFT's relaxation (12 atoms): 9 s on 4 vCPUs (AMD EPYC).", "VASP, BEEF-vdW relaxation (12 atoms, 150 k-points, 4 steps): 7.0 min on 16 vCPUs (AMD EPYC).", "VASP, BEEF-vdW single point with band energies (12 atoms, 350 k-points, bands at 174 k-points): 8.3 min on 16 vCPUs (AMD EPYC).", "Together these used 8.4 vCPU-hours."]}}